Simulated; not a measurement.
{"formula": "VCo2Ni", "space_group": "R-3m", "property": "surface energy and work function", "of": {"face": "(0 1 -1 2)", "terminations": ["VCo, with 2 Ni at 0.26 Å beneath it as cut", "2 Co, with VNi at 0.20 Å beneath it as cut"]}, "method": {"name": "r²SCAN on a slab", "program": "dft", "known_error": "In our r²SCAN tests on four faces of Fe and Ni, work functions were 0.25 to 1.0 eV too low, and Fe's mean surface energy matched measurement; other magnets' are untested."}, "notes": ["The slab was started in the crystal's magnetic order, and no other was tried at the face.", "The surface stress is rough: in our test on one face of a metal, it went from 0.8 to 1.9 N/m with the mesh and the thickness.", "The moments are sizes, for each element's outermost atoms, however deep those lie. Each is within a sphere whose radius is about 0.4 of its atom's shortest bond, so a change in that bond at the face changes the value by that alone.", "The cut breaks 20.9 V–Co (2.41 to 2.50 Å), 17.9 Co–Co (2.43 to 2.55 Å), 9.0 V–Ni (2.49 to 2.58 Å), 6.0 Co–Ni (2.47 Å) and 6.0 Ni–Ni (2.49 Å) bonds per nm², for the two new faces together.", "The slab's two sides differ, so its energy and stress are their means, and any pair of numbers is in the order of the terminations.", "The slab is bare and stoichiometric. A learned potential (PET-OMat) chose its cut and starting positions, from which r²SCAN relaxed it, with its middle held. A reconstruction may have been missed, and no other thickness was tried.", "The remaining notes are on the crystal's structure and ground state.", "r²SCAN puts the magnetic metals Cr, Fe and Co too low in energy beside many of their compounds, so one that has been made can seem unstable, most of all where that element is among its competing phases.", "r²SCAN can give a metal moments that are too large, or that the real one lacks, and can choose the wrong order."], "values": {"mean_surface_energy_J_per_m2": 2.61, "work_function_eV": [4.7, 4.81], "mean_tensile_surface_stress_averaged_over_directions_N_per_m": 1.6, "outer_atoms_move_out_from_slab_middle_A": [{"V": -0.05, "Co": -0.06}, {"Co": -0.01}], "moment_within_spheres_of_topmost_atoms_μB": [{"V": 1.75, "Co": 1.59}, {"V": 1.65, "Co": 1.85}], "their_moment_within_spheres_in_the_crystal_μB": [{"V": 0.94, "Co": 1.13}, {"V": 1.02, "Co": 1.13}]}, "structure": {"cell": {"a": 4.981, "c": 18.209}, "sites": [["V", "3a", 0, 0, 0], ["V", "6c", 0, 0, 0.2159], ["Co", "18h", 0.1628, 0.8372, 0.5559], ["Ni", "9e", 0.5, 0, 0]], "relaxed_in": "r²SCAN", "starting_structure": "a calculated one from the Materials Project", "slab": {"atoms": 36, "thickness_A": 11.7, "surface_cell": {"a": 4.98, "b": 6.72, "gamma": 90.0}}}, "ground_state": {"method": "r²SCAN", "program": "dft", "energy_above_hull_meV_per_atom": 14, "magnetic_order": "ferrimagnetic"}, "run_times": {"this_property": ["The learned potential PET-OMat, first guess at the structure, which DFT may not use (12 atoms): 12 s on 4 vCPUs (AMD EPYC).", "The learned potential PET-OMat, screening and relaxations of candidate slabs, 3 runs (at most 96 atoms): from 65 s (1 face) to 2.0 min (12 faces) on 16 vCPUs (AMD EPYC), summing to 4.3 min.", "r²SCAN relaxation in a fixed cell (24 atoms, 64 k-points, spin-polarised, cell with vacuum, 5 steps): 2.6 min on 4 vCPUs (Intel Xeon Platinum 8488C).", "r²SCAN relaxation in a fixed cell, 2 runs (36 atoms, spin-polarised, cell with vacuum): 2.4 min (48 k-points, 5 steps) and 3.6 min (64 k-points, 6 steps) on 16 vCPUs (AMD EPYC).", "r²SCAN single point, 4 runs (spin-polarised): from 57 s (24 atoms, 121 k-points, cell with vacuum) to 3.9 min (36 atoms, 99 k-points, cell with vacuum) on 16 vCPUs, summing to 8.9 min.", "r²SCAN single point (12 atoms, 11×11×11 k-mesh, spin-polarised): 61 s on 4 vCPUs (Intel Xeon Platinum 8488C).", "r²SCAN single point (36 atoms, 121 k-points, spin-polarised, cell with vacuum): 8 s on one H100 GPU.", "r²SCAN relaxation in a fixed cell (72 atoms, 24 k-points, spin-polarised, cell with vacuum, 6 steps): 3.5 min on 16 vCPUs (AMD EPYC).", "r²SCAN single point, 2 runs (spin-polarised): 3.7 min (72 atoms, 55 k-points, cell with vacuum) and 4.2 min (24 atoms, 880 k-points) on 16 vCPUs (AMD EPYC).", "Together these used 8.4 vCPU-hours and 8 s of an H100.", "These runs were for 4 cuts of its faces together."]}}